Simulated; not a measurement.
{"formula": "Ag3PO4", "space_group": "Pmn2_1", "property": "Bader charges", "method": {"name": "r²SCAN, with Bader's analysis of the density", "program": "our DFT code", "known_error": "In our tests on over 100 crystals, our DFT code's and VASP's mean charges of an element differed by 0.01 e in the median, and by about 0.3 e at most, in perchlorates, where our DFT code's match a calculation with all the electrons."}, "notes": ["A Bader charge is not an oxidation state: in a salt it's usually smaller, and in an alloy it also counts how the atoms share the space.", "Our own script averages the atoms' charges, and gives any maximum of the density on a bond between two like atoms of a non-metal or metalloid to those atoms.", "The remaining notes are on the crystal's structure and ground state.", "r²SCAN puts Cu's and Ag's filled d levels too high, so such a compound's gap is typically 0.8 to 1.5 eV too narrow, and can close."], "caution": "The crystal's structure or ground state is in some doubt; see the notes after the results.", "values": {"mean_charges_e": {"Ag": 0.67, "P": 3.85, "O": -1.46}, "mean_basin_volumes_Å3": {"Ag": 18.3, "P": 2.9, "O": 13.2}}, "structure": {"cell": {"a": 6.976, "b": 5.809, "c": 5.454}, "sites": [["Ag", "2a", 0, 0.1972, 0], ["Ag", "4b", 0.2304, 0.615, 0.0356], ["P", "2a", 0, 0.8699, 0.5082], ["O", "2a", 0, 0.1296, 0.5685], ["O", "2a", 0, 0.8379, 0.2267], ["O", "4b", 0.1802, 0.7562, 0.6219]], "relaxed_in": "r²SCAN", "starting_structure": "a calculated one from the Alexandria database"}, "ground_state": {"method": "r²SCAN", "program": "our DFT code", "energy_above_hull_meV_per_atom": 24, "magnetic_order": "none"}, "notes_on_the_results": {"notes": ["The remaining notes are on the crystal's structure and ground state.", "The crystal lies 24 meV per atom above another structure of this formula, one built by analogy with a form of Ag₃VO₄, in space group C2/c.", "Another structure of this formula, a measured one (COD 1007043) in space group P-43n, lies 12 meV per atom below the crystal."]}, "run_times": {"this_property": ["Our DFT code, r²SCAN single point with Bader charges (16 atoms, 200 k-points): 48 s on 4 vCPUs (AMD EPYC)."]}}